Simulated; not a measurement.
{"formula": "La6BiO12", "space_group": "R-3", "property": "vacancy", "of": {"defect": "La vacancy", "charge": 0}, "method": {"name": "r²SCAN supercell, relaxed in a fixed cell", "program": "dft", "known_error": "In 25 pure metals the vacancy's energy was 0.3 eV from the measured one on average and up to 1.1 eV off; no alloy or metallic compound was checked, and of magnetic compounds only two oxides, whose O vacancies were 0.3 and 0.9 eV too high."}, "notes": ["It is in a ferromagnetic supercell of 57 atoms that repeats every 10.0 Å.", "In the compound the chemical potential of La is at most its element's, and wherever it is lower, the vacancy costs less by as much.", "The values leave out spin–orbit coupling.", "The remaining notes are on the crystal's structure and ground state.", "r²SCAN can give a metal moments that are too large, or that the real one lacks, and can choose the wrong order."], "caution": "The crystal's structure or ground state is in some doubt; see the notes after the results.", "structure": {"cell": {"a": 10.459, "c": 9.963}, "sites": [["La", "18f", 0.0495, 0.2576, 0.652], ["Bi", "3a", 0, 0, 0], ["O", "18f", 0.0371, 0.226, 0.4027], ["O", "18f", 0.0425, 0.1933, 0.8915]], "relaxed_in": "r²SCAN", "starting_structure": "a calculated one from the Alexandria database"}, "values": {"formation_energy_with_its_atom_put_in_its_element_eV": 11.51, "the_same_with_no_atom_moved_eV": 14.85, "element_as": "double hcp La (space group P6_3/mmc)", "change_of_net_moment_muB": -1.0}, "ground_state": {"method": "r²SCAN", "program": "dft", "energy_above_hull_meV_per_atom": 36, "magnetic_order": "ferromagnetic"}, "notes_on_the_results": {"notes": ["Relaxing moves the nearest atoms: 7 O by between 1.55 Å inwards and 0.23 Å outwards. That counts only the distance from the site, and the whole move is up to 2.88 Å. The distances that shorten by 0.4 Å or more, to under 3.6 Å, are 1 La–O from 4.87 to 2.68 Å, 1 La–O from 4.50 to 2.72 Å, 1 O–O from 2.93 to 1.34 Å, 1 O–O from 3.08 to 1.36 Å, 1 La–O from 4.75 to 3.58 Å, 1 O–O from 3.97 to 2.21 Å and 6 more, which may include new bonds.", "A learned potential (PET-OMat) gave DFT its first guess. It also pushed the atoms around this vacancy to look for other minima, and the lowest that it reached in that way led DFT to the form that counts. Such a search can miss a still lower one. Also relaxed: the same site from the undistorted crystal, 2.40 eV higher (its largest move is O's 0.54 Å). That comparison is only on the relaxation's coarser k-points.", "The remaining notes are on the crystal's structure and ground state.", "The ground state's Fermi level lies less than 0.1 eV below a gap of about 2.4 eV, with 1 hole between them for every 19 atoms. The crystal's carriers and moments are those of holes in its anions' p bands. A functional without exact exchange spreads such holes too far, and so can a hybrid on the same symmetric structure. A real crystal would probably trap them, on single anions or in bonds between two, and not be a magnetic metal."]}, "run_times": {"this_property": ["The learned potential PET-OMat, relaxations of a supercell with a vacancy (56 atoms, 1 defect position): 64 s on 16 vCPUs (Intel Xeon).", "r²SCAN relaxation in a fixed cell, 3 runs (18 k-points, spin-polarised): from 3.1 min (57 atoms, 8 steps) to 5.3 min (56 atoms, 18 steps) on 16 vCPUs (AMD EPYC), summing to 12 min.", "r²SCAN single point, 2 runs (spin-polarised): 1.8 min (56 atoms, 18 k-points) and 2.6 min (19 atoms, 540 k-points) on 16 vCPUs (AMD EPYC).", "r²SCAN single point (19 atoms, 54 k-points, spin-polarised): 19 s on 4 vCPUs (AMD EPYC).", "r²SCAN single point (56 atoms, 180 k-points, spin-polarised): 8.8 min on 32 vCPUs (AMD EPYC).", "Together these used 9.5 vCPU-hours.", "Its runs, timed or not, include those on the perfect crystal, but not any shared ones behind its element's energy."]}}